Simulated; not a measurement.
{"film": "amorphous In–Ga–Zn oxide (In:Ga:Zn = 1:1:2)", "defect": "one H in an oxygen vacancy", "method": "Plane-wave PAW DFT in VASP 6.6.1, with the potentials In_d, Ga_d_GW, Zn, O and H, at 450 eV, in a periodic amorphous cell of about 72 metal atoms, made self-consistent at the one k-point (¼, ¼, ¼). Each run begins with a rough one in PBEsol, which in a charged cell gives a BRMIX warning, as it starts from neutral atoms. Every run is a single point at a structure that r²SCAN relaxed in our DFT code, in a cell that a learned potential had quenched. A defect's structure is a minimum from a search about one site. It needn't be the lowest there, nor its charge the stable one. The cell has one defect for about 100 O, and a uniform background cancels any charge. Its O are matched to the perfect film's by the least movement, which also names any vacant site, and a distance from the defect is from the nearest of that site and its H. r²SCAN and LAK are meta-GGAs, and HSE06 is a screened hybrid. A quadrupole coupling, as NMR sees it, is C_Q = eQV_zz/h, where V_zz is the largest principal value in size of the electric field gradient at the nucleus, with the atoms at rest and no spin. η is that tensor's asymmetry, from 0 to 1, and near 1 the sign of C_Q means little. Q is 2.85783 for ²H, −25.58 for ¹⁷O, 772 for ¹¹⁵In, 107 for ⁷¹Ga and 122 for ⁶⁷Zn, in mb (Pyykkö, Mol. Phys. 116, 1328, 2018), the last good to 8%. The cores are frozen, so their polarisation is left out. The atoms described are any H, any hydroxyl's O, the nearest metal to any H on metal and, where electrons are trapped, the nearby metal or pair of metals whose spheres gain most s electrons in r²SCAN. Beside an H, those must also match the metals that hold the electrons in our DFT code. If that leaves no O or no metal, the most changed one is added, which is that within 4 Å whose 1s level the defect moves most, up or down. In, Ga and Zn count as bonded to O within 2.65, 2.35 and 2.5 Å, and to H within 2.45, 2.2 and 2.25, and H to O within 1.3.", "film's_making": "The film is modelled by 8 cubic, periodic and stoichiometric cells of 162 atoms, with no surface and no hydrogen of their own. A learned potential cooled each from a melt, at 30 K/ps from 1,900 to 700 K, at no pressure. Most compositions were cooled more slowly, but those like this one then tend to crystallise. r²SCAN relaxed the cells to zero pressure, though a cube keeps a shear stress of about 1 GPa, and aged them: it put a vacancy (neutral, and +2) or a proton at each O, or a hydride beside each metal atom, relaxed, undid that and relaxed again, and kept any form that was over 0.04 eV lower with no O–O or metal–metal bond. A wider search can still find lower ones. A sputtered or ALD film isn't made so, and its structure may differ.", "known_errors": "Against PySCF's r²SCAN with all electrons in 11 small molecules, the gradients at In, Ga and Zn were on average 10 to 12% too small with the usual potentials, and 2 to 4% with semicore ones, which free the next s and p shells. With either they were about 4% too small at O, and 3% too large at H. In four cells of amorphous InGaZnO₄, semicore potentials raised In's by 10%, Ga's by 9% and Zn's by 4%. No value here is corrected for that. In five defects' cells with the usual potentials, a cutoff of 600 eV or four k-points moved an element's in r²SCAN by under 1% on average. No larger cell was tried, and no second code has repeated a film.", "lab_check": "Against seven measured couplings of Zn, Ga and O in crystalline oxides and hydroxides, r²SCAN's median miss was 20%, which misses our bar of 15%, LAK's 20% and HSE06's 18%. r²SCAN's were 20 to 26% too small at three Ga, 43% at the one Zn, and up to 17% too large at three O. With semicore potentials, which we tried afterwards, its median miss was 18%. We found none at In or H, or in a film.", "series": "Quadrupole couplings: single H atoms in oxygen vacancies in amorphous In–Ga–Zn oxide (In:Ga:Zn = 1:1:2)", "cell": {"name": "cell 8, site 130", "atoms_with_no_defect": "In18 Ga18 Zn36 O90", "side_Å": 12.73, "film's_density_g/cm³": 5.67}, "charge": "+1", "hydrogen_is": "H on metal", "metals_about_the_vacant_site_in_the_perfect_film": "InGaZn2", "atoms_within_4_Å_of_the_defect_or_described_below,_by_their_numbers_in_this_cell,_xyz_in_Å": "the vacant site: -0.57 0.17 0.02; H 161: 0.00 0.00 0.00; Ga 29: 0.44 0.61 1.45; Zn 60: 0.62 0.15 -1.78; In 0: -1.55 -2.06 -0.44; O 108: -0.20 -1.61 -2.08; O 84: -2.57 -0.58 -1.57; O 126: 0.63 2.42 1.13; O 125: -0.67 0.08 2.80; Zn 69: -3.47 0.48 -0.15; O 91: 2.12 0.14 2.02; O 139: 2.46 0.04 -1.77; O 99: -3.01 -1.44 1.02; Ga 28: 0.60 3.11 -0.55; O 144: -1.13 3.15 -1.20; O 160: -0.31 1.23 -3.09; Zn 52: -2.42 -0.87 2.75; O 118: -0.70 -3.29 0.96; O 72: 2.74 -2.25 0.24; O 138: -3.45 1.90 1.34; In 6: -1.64 -0.43 -3.46; Ga 27: 3.23 -1.55 -1.34; O 89: 1.79 2.93 -1.93; Zn 51: 3.09 -1.48 1.97", "nuclei": [{"nucleus": "²H of atom 161", "is": "an H on metal", "neighbours_(and_how_many_O_each_metal_has)": "Ga at 1.63 Å (3 O), Zn at 1.89 Å (3 O); nearest O at 2.64 and 2.74 Å", "C_Q_MHz": {"r²SCAN": 0.068, "LAK": 0.071, "HSE06": 0.07}, "η": {"r²SCAN": 0.29, "LAK": 0.28, "HSE06": 0.3}}, {"nucleus": "¹⁷O of atom 99", "is": "the most changed O within 4 Å", "neighbours_(and_how_many_O_each_metal_has)": "Zn at 1.92 Å (4 O), In at 2.16 Å (5 O), Zn at 2.29 Å (5 O), In at 2.30 Å (6 O)", "from_the_defect_Å": 3.09, "in_the_perfect_film": "Zn at 1.89 Å (4 O), In at 2.12 Å (6 O), In at 2.13 Å (6 O)", "moved_from_there_Å": 0.27, "in_the_perfect_film_in_r²SCAN": {"C_Q_MHz": 3.85, "η": 0.71}, "C_Q_MHz": {"r²SCAN": -2.39, "LAK": -2.37, "HSE06": -2.47}, "η": {"r²SCAN": 0.63, "LAK": 0.52, "HSE06": 0.69}}, {"nucleus": "⁷¹Ga of atom 29", "is": "the nearest metal to an H on metal", "neighbours": "O at 1.83, 1.84 and 1.85 Å; H at 1.63 Å; nearest metal Ga at 3.07 Å", "from_the_defect_Å": 1.63, "in_the_perfect_film": "O at 1.83, 1.84, 1.85 and 1.86 Å; nearest metal Ga at 3.05 Å", "moved_from_there_Å": 0.15, "in_the_perfect_film_in_r²SCAN": {"C_Q_MHz": 20.1, "η": 0.12}, "C_Q_MHz": {"r²SCAN": 10.9, "LAK": 10.8, "HSE06": 11.3}, "η": {"r²SCAN": 0.79, "LAK": 0.81, "HSE06": 0.83}}], "other_atoms_within_4_Å": {"columns": "the atom (and its neighbours), its distance from the defect in Å, C_Q in MHz in the perfect film in r²SCAN, the same here in r²SCAN, LAK and HSE06, and η here in r²SCAN", "rows": ["Zn 60 (3 O and 1 H, was 4 O) 1.89 -17.8 31.5 31.9 32.0 0.66", "In 0 (5 O, was 6 O) 2.47 339 426 422 447 0.50", "O 108 (In2Zn2) 2.64 2.21 -2.58 -2.54 -2.68 0.80", "O 84 (In3Zn) 2.66 2.73 1.68 1.69 -1.73 0.97", "O 126 (InGa2) 2.74 5.64 5.79 5.35 6.05 0.43", "O 125 (InGaZn) 2.78 3.28 3.49 3.18 3.70 0.84", "Zn 69 (5 O) 2.92 22.6 16.0 16.4 16.3 0.82", "O 91 (Ga2Zn) 2.93 5.38 5.22 4.82 5.43 0.49", "O 139 (GaZn2) 3.03 4.42 4.37 3.94 4.60 0.47", "Ga 28 (4 O) 3.22 -19.1 18.5 18.7 19.2 0.83", "O 144 (InGaZn, was InGaZn2) 3.27 3.53 5.40 5.00 5.65 0.21", "O 160 (In2Zn2) 3.30 -4.42 -4.64 -4.47 -4.86 0.52", "Zn 52 (4 O) 3.46 -17.9 17.3 17.6 17.5 0.95", "O 118 (In2Ga) 3.50 3.91 3.61 3.34 3.80 0.68", "O 72 (InGaZn) 3.55 4.65 4.76 4.33 5.00 0.50", "O 138 (Zn4) 3.61 2.39 3.12 2.95 3.17 0.81", "In 6 (6 O) 3.69 -159 -169 -169 -175 0.64", "Ga 27 (4 O) 3.82 -9.0 -11.2 -11.2 -11.8 0.48", "O 89 (Ga2Zn) 3.95 3.90 3.87 3.62 4.05 0.25", "Zn 51 (4 O) 3.95 26.5 27.2 27.6 27.7 0.34"]}, "run_times": ["r²SCAN ground state, with core levels and field gradients, in VASP, 2 runs (162 atoms): 511 to 724 s each on 16 vCPUs (AMD EPYC).", "LAK ground state, with core levels and field gradients, in VASP (162 atoms): 773 s on 16 vCPUs (AMD EPYC).", "HSE06 ground state, with core levels and field gradients, in VASP (162 atoms): 2,651 s on 16 vCPUs (Intel Xeon)."]}